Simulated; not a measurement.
{"formula": "V4Cr3Rh", "space_group": "P4/mmm", "property": "magnetic moments under pressure", "method": {"name": "r²SCAN, from cells of slightly less and more volume with the shape and atoms relaxed, at 0 K", "program": "dft", "known_error": "In our tests of r²SCAN on three strongly magnetic metals, the net moment's fall with pressure was within 12% of the measured one in two of them, but three times too small in YFe₂, and in 29 crystals whose d ln m/d ln V was 1 or more, another meta-GGA found no magnetic order in half, and typically differed by a factor of two in the rest."}, "notes": ["r²SCAN can give V, Cr or Mn moments that are too large, or that the real metal lacks, and may then make it far too soft. In one test, on ten metals in which a third or more of the atoms were of those elements and had at least 1 μB, three bulk moduli were 24 to 43% below the measured ones, and the rest within 18%.", "The remaining notes are on the crystal's structure and ground state.", "r²SCAN puts the magnetic metals Cr, Fe and Co too low in energy beside many of their compounds, so one that has been made can seem unstable, most of all where that element is among its competing phases.", "r²SCAN can give a metal moments that are too large, or that the real one lacks, and can choose the wrong order."], "structure": {"cell": {"a": 4.177, "c": 5.923}, "sites": [["V", "4i", 0, 0.5, 0.2433], ["Cr", "1a", 0, 0, 0], ["Cr", "1b", 0, 0, 0.5], ["Cr", "1c", 0.5, 0.5, 0], ["Rh", "1d", 0.5, 0.5, 0.5]], "relaxed_in": "r²SCAN", "starting_structure": "a calculated one from the Alexandria database"}, "values": {"log_moment_slope_with_log_volume": 4.71, "hydrostatic_bulk_modulus_GPa": 149}, "ground_state": {"method": "r²SCAN", "program": "dft", "energy_above_hull_meV_per_atom": 35, "magnetic_order": "ferrimagnetic"}, "notes_on_the_results": {"notes": ["With 2% less and more volume (steps of 0.02 in ln V), and the shape and atoms relaxed, in the same magnetic order, the pressure changes by +3.18 and −2.78 GPa, which is a bulk modulus of 149 GPa. Each 1% of volume changes a by 0.33% and c by 0.33%.", "The integral of the spin density's size, which is 1.29 μB per atom, changes by −9.46% when squeezed and by +9.37% when stretched, so d ln m/d ln V is 4.71. The net moment changes by +0.018 and −0.033 μB per formula unit."]}, "run_times": {"this_property": ["r²SCAN relaxation in a fixed cell, 5 runs (8 atoms, 864 k-points, spin-polarised): from 9 s (1 step) to 30 s (3 steps) on 16 vCPUs, summing to 94 s."]}}